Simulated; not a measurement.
{"formula": "Ca2Nb2O7", "space_group": "P2_1", "property": "second-order optical susceptibility", "method": {"name": "r²SCAN perturbation theory to third order, for the electrons at low frequency with the ions held", "program": "The DFT code, with our own scripts for the figures over directions", "known_error": "In our tests on 17 crystals with gaps over 1.5 eV in r²SCAN, a main entry was typically 15% from the one measured with infrared light and at worst 3 times it, in NaNO₂, and small entries were far rougher."}, "notes": ["The response has local fields but no excitons, and keeps r²SCAN's own gap, which is about 3.6 eV on its k-mesh, though a mesh can miss the band edges.", "d is half of χ⁽²⁾, in Voigt's notation with x along a, y along b and z normal to both. Symmetry, and Kleinman's at low frequency, gives the entries that aren't listed, and all change sign in the inverted crystal.", "A powder's d is Kurtz and Perry's root mean square over orientations, which ignores phase matching. The largest d is a size, without its sign.", "Miller's ratio is the powder's d over the cube of the mean linear susceptibility.", "The remaining notes are on the crystal's structure and ground state.", "In a wide-gap oxide of Ti, V, Nb, Ta, Mo or W, the gap in r²SCAN is typically 0 to 15% below the measured edge of absorption, by our tests."], "values": {"powder_d_pm_per_V": 3.67, "largest_d_with_pump_and_harmonic_polarised_alike_pm_per_V": 6.89, "light_polarised_for_that_d": "along b", "d_pm_per_V": {"d22": -6.89, "d16": -2.1, "d23": -0.85, "d14": -0.01}, "refractive_indices_for_light_polarised": {"at θ = 1° from z and φ = 0° from x": 2.046, "along b": 2.127, "along a": 2.165}, "miller_ratio_pm_per_V": 0.088}, "measured": ["Measured: refractive index 1.97 (single crystal, least principal value)."], "structure": {"cell": {"a": 7.677, "b": 5.484, "c": 13.432, "beta": 98.31}, "sites": [["Ca", "2a", 0.1398, 0, 0.0661], ["Ca", "2a", 0.23, 0.4196, 0.4144], ["Ca", "2a", 0.2829, 0.9034, 0.6233], ["Ca", "2a", 0.3581, 0.4278, 0.8982], ["Nb", "2a", 0.0323, 0.4177, 0.616], ["Nb", "2a", 0.0784, 0.9368, 0.823], ["Nb", "2a", 0.4119, 0.4411, 0.1742], ["Nb", "2a", 0.4739, 0.9171, 0.382], ["O", "2a", 0.0163, 0.0981, 0.6807], ["O", "2a", 0.05, 0.6866, 0.52], ["O", "2a", 0.0731, 0.206, 0.9047], ["O", "2a", 0.1171, 0.611, 0.7244], ["O", "2a", 0.1358, 0.716, 0.9269], ["O", "2a", 0.1729, 0.3327, 0.1941], ["O", "2a", 0.2225, 0.9837, 0.3899], ["O", "2a", 0.2716, 0.3151, 0.5873], ["O", "2a", 0.3269, 0.0067, 0.8022], ["O", "2a", 0.3664, 0.7328, 0.1149], ["O", "2a", 0.4128, 0.2374, 0.0617], ["O", "2a", 0.4277, 0.5947, 0.3215], ["O", "2a", 0.4608, 0.6849, 0.5213], ["O", "2a", 0.4964, 0.608, 0.7274]], "relaxed_in": "r²SCAN", "starting_structure": "a calculated one from the Materials Project"}, "ground_state": {"method": "r²SCAN", "program": "dft", "energy_above_hull_meV_per_atom": 0, "magnetic_order": "none"}, "run_times": {"this_property": ["r²SCAN DFPT Raman tensors and χ⁽²⁾ with their ground state (44 atoms, 12 k-points, 24-point k-mesh for the density and further k-points of its own for the field's response): 7.3 min on 16 vCPUs (AMD EPYC)."]}}